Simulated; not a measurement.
{"material": "CoAl(110) on Sc₂O₃(110) (bixbyite structure)", "family": "metal films on oxides and halides", "design": {"metal": "CoAl(110)", "substrate": "Sc2O3(110)"}, "interface": "CoAl(110) on Sc₂O₃(110) (bixbyite structure)", "metal_structure": "caesium chloride", "model": "A clean film on a clean face, at 0 K. It is strained to a common cell with at least six of its atoms to a layer, and never to a smaller one or a multiple of that, even where the two lattices match, so it usually meets the face at many different sites. The work of adhesion is the work to part them, or twice the metal's surface energy if that is less. The contact angle follows from it by the Young–Dupré equation.", "method": "r²SCAN+rVV10 with PAW at 450 eV, in the DFT code. The learned potential PET-MAD searched for the face's reconstruction and the film's placing, and DFT relaxed the lowest that it found, with the ceramic's lower half held and the film's outer layers rigid. There is no dipole correction. Each material's crystal and surface energy, and an insulator's band edges, were calculated once beforehand, and aren't among this design's timed runs.", "check_against_measurements": {"summary": "The work of adhesion was compared with published wetting, mostly read at second hand (Harding 1970, Ogino 1973, Li 1992, Gladkikh 2015, and others). Nearly all is of liquid drops, whose works were divided by 0.78, the median ratio of the liquids' measured tensions to the calculated surface energies. On 46 pairs, changes were 0.73 J/m² off, against 0.84 for predicting none, but changes of substrate alone were no better than predicting none, and Fe, Co and Ni on silica came out about 1 J/m² too low. So the least change is supported only for a change of metal. A single contact angle, fitted to all pairs, does better, at 0.60. Pairs that reacted in the laboratory were left out, though some are allowed here, such as Ti on MgO. The angle was not scored, and the height and the barrier are unchecked. Three pairs that were found later, on Y₂O₃ and BaTiO₃, were missed by 0.4 to 0.6 J/m², and leave those figures nearly as they are. Only 16 of the listed crystals were compared, so the rest are unchecked, as are films of Sb, Bi and compounds.", "properties": {"work of adhesion": {"bar": "missed, with an error in a change of 0.73 J/m² where at most 0.45 was allowed, and 73% of signs right where 80% were needed", "least_change_taken_as_resolved": "0.8 J/m²"}}, "failed": {"a work of adhesion's change between two substrates": "an error in a change of 0.68 J/m², against a bar of 0.45 and 0.60 for predicting no change"}}, "warnings": ["The film is perfectly ordered, and none of its elements is let gather at a face. Its contact angle is only formal."], "work_of_adhesion_J_per_m2": 1.23, "work_to_part_J_per_m2": 1.23, "work_to_part_before_sides_relax_J_per_m2": 2.54, "work_to_part_by_PET_MAD_J_per_m2": 0.92, "given_back_as_sides_relax_J_per_m2": {"film": 0.21, "ceramic": 1.11}, "contact_angle_degrees": 123, "metal_surface_energy_J_per_m2": 2.67, "ceramic_surface_energy_mean_of_both_faces_J_per_m2": 1.65, "first_layer_above_highest_ceramic_atom_angstrom": 1.25, "first_layer_to_nearest_ceramic_atom": {"Al–Sc": {"least_angstrom": 2.88, "mean_angstrom": 3.04, "film_atoms": 6, "film_atoms_near_the_least": 5, "near_means_within_angstrom": 0.35}, "Al–O": {"least_angstrom": 1.84, "mean_angstrom": 2.51, "film_atoms": 6, "film_atoms_near_the_least": 3, "near_means_within_angstrom": 0.35}, "Co–Sc": {"least_angstrom": 2.49, "mean_angstrom": 3.0, "film_atoms": 6, "film_atoms_near_the_least": 2, "near_means_within_angstrom": 0.35}, "Co–O": {"least_angstrom": 2.02, "mean_angstrom": 2.72, "film_atoms": 6, "film_atoms_near_the_least": 2, "near_means_within_angstrom": 0.35}}, "in_the_top_angstrom_of_a_cell_of_the_bare_face": "6 O and 4 Sc", "area_angstrom2": 68.1, "film_principal_strains": [0.0053, 0.0053], "angle_as_laid_between_film_shortest_in_plane_bond_and_face_shortest_repeat_degrees": 15.8, "k_mesh": [3, 3, 1], "electron_barrier_with_HSE06_edges_eV": 1.83, "ceramic_HSE06_gap_on_its_mesh_eV": 5.7, "barrier_range_over_the_middle_atoms_eV": 0.39, "barrier_definition": "The bulk's HSE06 conduction edge, lined up on the electrostatic potential at the slab's middle atoms, less the slab's r²SCAN+rVV10 Fermi level. The range is the span of those atoms' line-ups. That span is between single sites of a thin, relaxed slab, and isn't the mean's error. In 173 test designs the innermost atoms alone moved the mean by at most about 0.25 eV.", "bulk_HSE06_and_r2SCAN_edges_seconds_on_16_CPUs": 738, "crystals": ["CoAl is indexed in Pm-3m, with a = 2.818 Å, as DFT relaxed it. It started from the Materials Project's entry mp-284, which PET-MAD relaxed first."], "structure_relaxed_by_PET_MAD": {"cell_angstrom": [[-2.833, 8.012, 0.0], [-8.498, 0.0, 0.0], [0.0, 0.0, 31.668]], "elements": ["Sc", "O", "O", "O", "Sc", "Sc", "O", "O", "O", "Sc", "O", "Sc", "O", "O", "Sc", "Sc", "O", "O", "Sc", "O", "Sc", "O", "O", "O", "Sc", "Sc", "O", "O", "O", "Sc", "O", "Sc", "O", "O", "Sc", "Sc", "O", "O", "Sc", "O", "Sc", "O", "O", "O", "Sc", "Sc", "O", "O", "O", "Sc", "O", "Sc", "O", "O", "Sc", "Sc", "O", "O", "Sc", "O", "Sc", "O", "O", "O", "Sc", "Sc", "O", "O", "O", "Sc", "O", "Sc", "O", "O", "Sc", "Sc", "O", "O", "Sc", "O", "Al", "Al", "Al", "Al", "Al", "Al", "Co", "Co", "Co", "Co", "Co", "Co", "Al", "Al", "Al", "Al", "Al", "Al", "Co", "Co", "Co", "Co", "Co", "Co", "Al", "Al", "Al", "Al", "Al", "Al", "Co", "Co", "Co", "Co", "Co", "Co", "Al", "Al", "Al", "Al", "Al", "Al", "Co", "Co", "Co", "Co", "Co", "Co"], "positions_angstrom": [[-7.443, 5.086, 5.617], [-3.142, 1.201, 5.5], [-3.72, 6.732, 5.508], [-8.065, 7.026, 5.58], [-4.467, 2.662, 5.794], [-10.151, 6.725, 5.796], [-7.642, 0.672, 5.874], [-9.337, 4.728, 5.83], [-6.386, 3.327, 5.669], [-1.221, 0.722, 5.96], [-3.653, 3.979, 7.0], [-6.903, 7.855, 7.01], [-6.36, 5.746, 7.156], [-9.188, 2.316, 7.304], [-4.261, 5.977, 7.326], [-7.137, 2.012, 7.245], [-5.024, 1.665, 7.42], [-2.196, 6.198, 7.683], [-1.625, 4.112, 7.621], [-4.843, 7.965, 7.674], [-4.477, 3.147, 8.888], [-7.681, 0.73, 8.933], [-7.677, 7.304, 8.915], [-6.605, 3.238, 8.996], [-6.884, 5.288, 9.134], [-1.202, 1.279, 9.107], [-8.908, 4.862, 9.195], [-4.722, 5.174, 9.267], [-2.437, 3.002, 9.269], [-9.705, 6.878, 9.362], [-2.162, 0.096, 10.507], [-6.889, 1.864, 10.559], [-4.737, 2.042, 10.587], [-2.42, 5.863, 10.77], [-7.082, 8.01, 10.808], [-1.422, 4.009, 10.836], [-8.91, 2.149, 10.91], [-6.601, 5.97, 11.083], [-4.452, 6.153, 11.085], [-9.168, 7.912, 11.157], [-1.61, 1.154, 12.318], [-8.903, 4.989, 12.455], [-6.618, 2.838, 12.427], [-2.417, 3.141, 12.51], [-10.119, 6.726, 12.554], [-4.452, 2.739, 12.524], [-4.734, 4.789, 12.695], [-3.647, 0.723, 12.71], [-3.65, 7.3, 12.75], [-6.875, 4.874, 12.841], [-9.307, 8.01, 13.991], [-9.706, 3.876, 14.072], [-0.676, 1.803, 14.103], [-6.32, 6.323, 14.294], [-7.097, 2.0, 14.292], [-4.24, 6.046, 14.316], [-2.187, 5.672, 14.367], [-4.991, 2.254, 14.497], [-4.448, 0.126, 14.47], [-7.669, 4.02, 14.759], [-10.144, 7.12, 15.791], [-4.79, 4.799, 16.052], [-2.004, 3.293, 15.982], [-3.757, 7.299, 15.953], [-1.177, 1.304, 16.118], [-6.82, 5.326, 16.157], [-3.236, 0.874, 16.045], [-7.532, 1.183, 16.205], [-8.1, 6.998, 16.215], [-4.044, 2.872, 16.127], [-7.623, 4.19, 17.721], [-4.01, 5.99, 17.611], [-10.489, 5.85, 17.357], [-5.133, 2.0, 17.506], [-1.139, 4.097, 17.671], [-7.192, 8.117, 17.588], [-6.003, 6.49, 17.935], [-0.781, 2.053, 18.085], [-7.1, 2.213, 17.93], [-4.09, 4.342, 18.935], [-12.792, 13.314, 20.257], [-10.967, 7.816, 20.159], [-14.772, 6.459, 19.835], [-11.994, 10.386, 19.989], [-15.688, 9.241, 20.257], [-16.705, 11.794, 20.125], [-8.562, 7.267, 20.264], [-9.585, 9.809, 20.358], [-13.391, 8.44, 20.275], [-10.55, 12.447, 20.067], [-14.238, 11.394, 20.226], [-12.318, 5.8, 20.307], [-8.12, 5.837, 22.137], [-9.084, 8.497, 22.232], [-12.88, 7.178, 22.192], [-10.065, 11.212, 22.174], [-13.814, 9.867, 22.15], [-14.754, 12.514, 22.235], [-10.517, 6.521, 22.243], [-11.465, 9.185, 22.203], [-15.215, 7.834, 22.21], [-12.392, 11.837, 22.183], [-16.185, 10.537, 22.224], [-17.122, 13.189, 22.144], [-12.873, 13.189, 24.176], [-10.984, 7.847, 24.176], [-14.761, 6.512, 24.176], [-11.929, 10.518, 24.176], [-15.706, 9.182, 24.176], [-16.65, 11.853, 24.176], [-8.624, 7.179, 24.176], [-9.568, 9.85, 24.176], [-13.345, 8.515, 24.176], [-10.512, 12.521, 24.176], [-14.289, 11.186, 24.176], [-12.401, 5.844, 24.176], [-8.152, 5.844, 26.168], [-9.096, 8.515, 26.168], [-12.873, 7.179, 26.168], [-10.04, 11.186, 26.168], [-13.817, 9.85, 26.168], [-14.761, 12.521, 26.168], [-10.512, 6.512, 26.168], [-11.456, 9.182, 26.168], [-15.234, 7.847, 26.168], [-12.401, 11.853, 26.168], [-16.178, 10.518, 26.168], [-17.122, 13.189, 26.168]]}, "structure_relaxed_by_DFT": {"cell_angstrom": [[-2.833, 8.012, 0.0], [-8.498, 0.0, 0.0], [0.0, 0.0, 31.668]], "elements": ["Sc", "O", "O", "O", "Sc", "Sc", "O", "O", "O", "Sc", "O", "Sc", "O", "O", "Sc", "Sc", "O", "O", "Sc", "O", "Sc", "O", "O", "O", "Sc", "Sc", "O", "O", "O", "Sc", "O", "Sc", "O", "O", "Sc", "Sc", "O", "O", "Sc", "O", "Sc", "O", "O", "O", "Sc", "Sc", "O", "O", "O", "Sc", "O", "Sc", "O", "O", "Sc", "Sc", "O", "O", "Sc", "O", "Sc", "O", "O", "O", "Sc", "Sc", "O", "O", "O", "Sc", "O", "Sc", "O", "O", "Sc", "Sc", "O", "O", "Sc", "O", "Al", "Al", "Al", "Al", "Al", "Al", "Co", "Co", "Co", "Co", "Co", "Co", "Al", "Al", "Al", "Al", "Al", "Al", "Co", "Co", "Co", "Co", "Co", "Co", "Al", "Al", "Al", "Al", "Al", "Al", "Co", "Co", "Co", "Co", "Co", "Co", "Al", "Al", "Al", "Al", "Al", "Al", "Co", "Co", "Co", "Co", "Co", "Co"], "positions_angstrom": [[-7.443, 5.086, 5.617], [-3.142, 1.201, 5.5], [-3.72, 6.732, 5.508], [-8.065, 7.026, 5.58], [-4.467, 2.662, 5.794], [-10.151, 6.725, 5.796], [-7.642, 0.672, 5.874], [-9.337, 4.728, 5.83], [-6.386, 3.327, 5.669], [-1.221, 0.722, 5.96], [-3.653, 3.979, 7.0], [-6.903, 7.855, 7.01], [-6.36, 5.746, 7.156], [-9.188, 2.316, 7.304], [-4.261, 5.977, 7.326], [-7.137, 2.012, 7.245], [-5.024, 1.665, 7.42], [-2.196, 6.198, 7.683], [-1.625, 4.112, 7.621], [-4.843, 7.965, 7.674], [-4.477, 3.147, 8.888], [-7.681, 0.73, 8.933], [-7.677, 7.304, 8.915], [-6.605, 3.238, 8.996], [-6.884, 5.288, 9.134], [-1.202, 1.279, 9.107], [-8.908, 4.862, 9.195], [-4.722, 5.174, 9.267], [-2.437, 3.002, 9.269], [-9.705, 6.878, 9.362], [-2.162, 0.096, 10.507], [-6.889, 1.864, 10.559], [-4.737, 2.042, 10.587], [-2.42, 5.863, 10.77], [-7.082, 8.01, 10.808], [-1.422, 4.009, 10.836], [-8.91, 2.149, 10.91], [-6.601, 5.97, 11.083], [-4.452, 6.153, 11.085], [-9.168, 7.912, 11.157], [-1.617, 1.152, 12.326], [-8.899, 4.991, 12.43], [-6.616, 2.832, 12.409], [-2.421, 3.147, 12.493], [-10.121, 6.722, 12.566], [-4.454, 2.736, 12.533], [-4.731, 4.786, 12.679], [-3.647, 0.721, 12.704], [-3.652, 7.298, 12.741], [-6.874, 4.87, 12.85], [-9.306, 8.011, 13.968], [-9.697, 3.874, 14.071], [-0.672, 1.8, 14.074], [-6.319, 6.331, 14.273], [-7.096, 1.997, 14.292], [-4.243, 6.041, 14.325], [-2.184, 5.668, 14.351], [-4.987, 2.254, 14.49], [-4.448, 0.13, 14.493], [-7.666, 4.017, 14.717], [-10.149, 7.122, 15.794], [-4.795, 4.791, 16.017], [-1.996, 3.288, 15.949], [-3.768, 7.299, 15.929], [-1.176, 1.305, 16.106], [-6.825, 5.339, 16.16], [-3.23, 0.869, 16.052], [-7.541, 1.179, 16.172], [-8.103, 7.014, 16.194], [-4.043, 2.87, 16.136], [-7.661, 4.183, 17.628], [-4.026, 5.993, 17.599], [-10.514, 5.826, 17.305], [-5.168, 1.981, 17.446], [-1.163, 4.081, 17.67], [-7.206, 8.121, 17.606], [-6.03, 6.467, 17.914], [-0.773, 2.046, 18.054], [-7.11, 2.234, 17.907], [-4.127, 4.339, 18.908], [-12.775, 13.314, 20.259], [-10.973, 7.812, 20.128], [-14.776, 6.447, 19.845], [-11.993, 10.368, 19.976], [-15.674, 9.245, 20.259], [-16.714, 11.775, 20.121], [-8.576, 7.298, 20.245], [-9.557, 9.764, 20.32], [-13.411, 8.423, 20.235], [-10.547, 12.438, 20.068], [-14.224, 11.392, 20.182], [-12.308, 5.805, 20.266], [-8.119, 5.834, 22.117], [-9.084, 8.493, 22.228], [-12.883, 7.169, 22.161], [-10.066, 11.188, 22.14], [-13.81, 9.856, 22.127], [-14.756, 12.512, 22.212], [-10.518, 6.521, 22.215], [-11.469, 9.172, 22.171], [-15.216, 7.826, 22.188], [-12.394, 11.83, 22.155], [-16.183, 10.538, 22.198], [-17.128, 13.175, 22.113], [-12.874, 13.181, 24.152], [-10.986, 7.84, 24.152], [-14.763, 6.504, 24.152], [-11.93, 10.511, 24.152], [-15.707, 9.175, 24.152], [-16.651, 11.846, 24.152], [-8.625, 7.172, 24.152], [-9.569, 9.843, 24.152], [-13.346, 8.508, 24.152], [-10.514, 12.514, 24.152], [-14.291, 11.178, 24.152], [-12.402, 5.837, 24.152], [-8.153, 5.837, 26.145], [-9.097, 8.508, 26.145], [-12.874, 7.172, 26.145], [-10.042, 11.178, 26.145], [-13.819, 9.843, 26.145], [-14.763, 12.514, 26.145], [-10.514, 6.504, 26.145], [-11.458, 9.175, 26.145], [-15.235, 7.84, 26.145], [-12.402, 11.846, 26.145], [-16.179, 10.511, 26.145], [-17.124, 13.181, 26.145]]}, "notes_on_the_results": {"warnings": ["The ceramic's top, from which the height is taken, is at its highest O, and 0.84 Å above the bare face's. Of the atoms in its outer 1 Å, 2 of 6 O have risen by 0.15 to 0.84 Å, 2 of 4 Sc have risen by 0.10 to 0.14 Å and 2 of 6 O have sunk by 0.15 to 0.37 Å. The rest have kept their heights within 0.1 Å."]}, "run_times": ["search of a film's placings with PET-MAD (128 atoms): 203 s on 16 vCPUs (AMD EPYC).", "r²SCAN+rVV10 relaxation of a slab, 5 runs (48 to 128 atoms): 22 to 558 s each on 16 vCPUs (AMD EPYC).", "r²SCAN+rVV10 levels of a slab (128 atoms): 64 s on 16 vCPUs (AMD EPYC)."]}